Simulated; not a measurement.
{"material": "amorphous SiO₂/largely crystalline HfO₂ with an oxide layer of 50% P and 50% Tc", "family": "dipole layers between amorphous silica and largely crystalline hafnia", "design": {"dopant": "P", "codopant": "Tc", "share": 50}, "added_cations_1e14_per_cm2": {"P": 3.63, "Tc": 3.63}, "method": "Learned potentials made this structure. NEP89 quenched the two films, and PET-MAD relaxed them, and then, with every mass set to 25 u, melted the middle of the stack at 5000 K, held it at 3200 K for 4.5 ps, cooled it to 1400 K in 9 ps and then to 100 K, and relaxed it. r²SCAN at 500 eV (PAW, Γ point, dipole correction) then relaxed it for up to 12 steps, towards 0.12 eV/Å. Atoms tagged 0 stayed where the potentials put them, and those tagged 2 moved as one body. The undoped stacks' and crystalline oxides' values were calculated beforehand in the DFT code, with the same PAW files. A threshold shift is the vacuum step of a blank, which is the same stack with a layer of HfO₂, less this stack's. In trials with P alone, no chain of bonds joined the silica to the hafnia in 3 of 16 cells. The shift of such a cell is that of two separate faces with the oxide between them, and not of a bonded gate stack. In trials with Tc alone, no chain of bonds joined the silica to the hafnia in 8 of 11 cells. The shift of such a cell is that of two separate faces with the oxide between them, and not of a bonded gate stack.", "check_against_measurements": "This method missed its check: for six elements, differences between mean shifts were 0.32 V off, where 0.25 was allowed and predicting no change gives 0.44. That supports a large change's direction, and not its size. The other quantities are unchecked. No measured shift was compared for P. No measured shift was compared for Tc.", "limits": "There is no silicon channel, gate metal or fixed charge, and the layer was put at the interface by hand. The potentials have no explicit long-range electrostatics. PET-MAD's energies favour large dipoles more than r²SCAN's do, so it probably exaggerates differences between layers. The slab's free faces can set its gap. The melt's height is fixed by an assumed volume for each oxide, which the added thickness mostly repeats.", "note": "This is one small glass. Its step scatters from glass to glass by 0.6 to 1.2 V, depending on the layer, so only the mean of many is a prediction. A state's shares are as the DFT code divides it among the atoms, and another division would give other shares.", "zero_of_the_shifts": "The blank only adds HfO₂ to HfO₂, which should shift nothing, yet its vacuum step lies 0.26 ± 0.05 V from that of the stack with no layer, for an unknown cause. So the zero of these shifts is unsure by about that much, and those from the blank were mostly more negative than the measured ones.", "r2SCAN": {"vacuum_step_hafnia_less_silica_eV": -0.205, "slab_gap_eV": 0.723, "highest_filled_state_shares": {"O": 0.95, "Si": 0.0, "Hf": 0.05, "Tc": 0.0, "P": 0.0}, "lowest_empty_state_shares": {"O": 0.45, "Si": 0.01, "Hf": 0.02, "Tc": 0.51, "P": 0.0}, "threshold_shift_V": -1.218, "largest_force_left_eV_per_angstrom": 0.633, "dopants": {"P": {"effective_coordination_number": 3.99, "oxygen_bond_angstrom": 1.542, "share_of_its_oxygens_on_Si": 0.06, "share_of_its_oxygens_on_Hf": 0.94}, "Tc": {"effective_coordination_number": 4.01, "oxygen_bond_angstrom": 1.723, "share_of_its_oxygens_on_Si": 0.06, "share_of_its_oxygens_on_Hf": 0.53}}, "Si_O_Si_bridges": 47, "oxygens_on_one_Si": 2, "O_O_bonds": 0}, "structure_from_the_learned_potentials": {"cell_angstrom": [10.5, 10.5, 32.0], "elements": "O O Si O O O O O O Si Si O Si Si Si O O O Si O O O Si O O O Si Si O O Si O O O Si O Si O O Si O O O O O Si O Si O Si Si O O Si Si Si O O O O O Si O O O O Si Si O O O O Hf Hf O Hf O O Hf O Hf O O Hf Hf O Hf O Hf O O O O O O Hf O O O O O Hf O Hf O O Hf Hf O O Hf O O O O O O O O O Hf O O O O Hf O O Hf Hf Hf O O Hf O Hf Hf O O O O O Hf O O O O O O O O O O O Tc Tc O P Tc O O O O O P P O P O O O O O O Tc O", "tags": "10000100011111010100010000011110100100011101110110011100100100010010101011121212111122212122221111112211112121212221212212112212111122222222112211111111111111111111111111111111", "positions_angstrom": [[5.304, 4.495, 10.414], [2.27, 1.735, 8.648], [4.449, 5.534, 6.45], [8.019, 7.15, 5.458], [8.524, 3.012, 6.682], [10.14, 5.198, 10.706], [5.318, 6.712, 5.71], [0.569, 9.319, 8.898], [6.514, 10.289, 7.948], [3.07, 0.827, 9.754], [2.156, 7.732, 12.069], [5.679, 8.518, 9.812], [1.353, 2.166, 12.035], [2.362, 0.035, 13.464], [6.81, 8.898, 8.766], [8.147, 2.637, 13.716], [5.598, 1.404, 6.085], [8.32, 9.054, 9.401], [6.651, 0.181, 6.35], [6.735, 7.722, 7.656], [9.37, 0.597, 8.101], [3.818, 0.602, 12.977], [8.494, 4.187, 7.795], [1.124, 5.967, 8.573], [9.398, 8.479, 7.149], [2.342, 7.92, 7.427], [1.857, 1.486, 7.06], [9.612, 3.665, 10.45], [4.56, 0.945, 10.418], [2.023, 6.359, 12.973], [7.248, 2.959, 12.378], [7.057, 4.287, 8.495], [4.143, 5.003, 12.659], [2.818, 5.676, 6.356], [5.484, 4.293, 8.84], [2.006, 3.504, 12.708], [4.62, 2.615, 6.583], [8.17, 0.663, 5.913], [8.886, 5.684, 7.379], [5.235, 8.197, 11.317], [1.873, 9.099, 12.88], [5.939, 6.789, 11.729], [1.88, 10.378, 6.828], [3.648, 7.917, 11.451], [0.087, 2.616, 11.169], [0.999, 5.946, 10.173], [4.791, 5.529, 8.046], [2.586, 4.962, 12.308], [5.659, 9.57, 12.096], [1.972, 9.331, 8.062], [1.638, 6.504, 7.107], [8.174, 3.229, 11.078], [1.172, 1.135, 13.277], [5.509, 5.23, 11.853], [9.27, 1.555, 6.778], [6.573, 7.714, 6.036], [1.121, 7.435, 10.836], [0.367, 1.914, 6.501], [4.869, 4.063, 5.851], [6.205, 1.727, 12.237], [4.868, 2.918, 8.184], [9.285, 6.987, 6.496], [3.149, 9.836, 9.054], [6.594, 4.391, 12.69], [9.59, 3.572, 8.823], [6.321, 9.27, 5.563], [5.075, 0.595, 11.938], [9.541, 9.507, 8.405], [2.158, 1.172, 11.037], [3.066, 2.214, 6.263], [2.28, 5.089, 10.709], [0.346, 6.641, 6.105], [4.85, 5.796, 22.062], [4.699, 5.844, 18.694], [9.582, 8.582, 22.468], [3.124, 0.721, 25.005], [6.894, 8.656, 21.634], [8.374, 9.813, 24.526], [4.879, 9.824, 22.388], [6.623, 7.408, 26.539], [8.485, 10.413, 16.654], [10.122, 5.472, 22.727], [5.247, 4.062, 18.105], [5.305, 9.628, 18.597], [10.124, 5.969, 25.016], [3.12, 4.595, 26.49], [8.377, 3.304, 26.113], [4.42, 0.988, 18.27], [4.875, 8.556, 26.11], [6.742, 5.911, 22.877], [1.375, 7.085, 24.724], [4.873, 1.84, 24.719], [4.874, 7.087, 24.721], [3.122, 9.845, 26.473], [2.748, 5.428, 17.985], [8.281, 4.82, 22.363], [0.474, 1.054, 20.146], [6.077, 6.591, 20.344], [1.622, 2.852, 21.996], [10.099, 0.723, 22.881], [10.122, 7.407, 26.539], [3.124, 5.968, 25.016], [1.591, 9.329, 21.194], [8.385, 10.143, 22.435], [1.606, 7.302, 16.16], [6.529, 0.38, 22.875], [6.623, 5.971, 25.013], [1.386, 0.854, 21.992], [10.128, 2.154, 26.533], [8.585, 0.422, 20.577], [8.374, 8.559, 26.111], [9.993, 9.306, 19.388], [8.379, 4.563, 24.533], [1.378, 1.839, 24.714], [1.37, 9.811, 24.526], [0.594, 3.681, 17.38], [6.626, 9.851, 26.482], [3.1, 5.528, 22.943], [4.879, 9.812, 24.527], [10.129, 4.597, 26.49], [10.435, 7.985, 20.895], [3.124, 2.151, 26.539], [4.276, 7.856, 18.771], [3.263, 0.48, 22.797], [4.87, 4.561, 24.534], [4.873, 3.304, 26.114], [8.526, 7.032, 20.574], [6.624, 4.598, 26.484], [1.441, 4.788, 22.146], [3.04, 8.02, 20.468], [5.868, 2.275, 17.721], [6.342, 6.708, 14.444], [8.373, 7.088, 24.722], [10.126, 0.72, 25.006], [6.624, 2.157, 26.535], [1.374, 8.555, 26.111], [6.624, 0.722, 25.008], [3.126, 7.405, 26.542], [10.123, 9.849, 26.481], [8.375, 1.839, 24.72], [7.75, 4.452, 20.394], [10.214, 9.214, 16.611], [1.377, 3.304, 26.112], [1.374, 4.56, 24.531], [6.588, 2.279, 19.711], [4.266, 9.534, 16.779], [6.055, 6.511, 17.21], [9.214, 1.677, 15.794], [0.764, 4.536, 20.054], [9.387, 0.893, 18.226], [1.94, 0.816, 17.443], [10.392, 6.8, 18.234], [4.201, 1.964, 16.025], [4.42, 9.822, 20.412], [3.345, 0.558, 16.584], [1.644, 4.154, 18.59], [8.488, 5.876, 15.912], [7.88, 1.956, 15.089], [7.151, 6.888, 15.898], [7.447, 2.924, 22.148], [1.45, 6.755, 21.073], [7.023, 8.555, 19.159], [2.62, 2.86, 19.0], [7.321, 0.529, 14.955], [7.157, 7.704, 20.424], [6.747, 3.327, 20.799], [3.668, 5.886, 20.41], [9.753, 0.334, 19.579], [2.541, 10.391, 15.064], [6.807, 0.304, 17.676], [1.909, 8.606, 18.549], [7.667, 8.554, 16.084], [5.392, 3.972, 21.183], [4.24, 7.872, 22.126], [0.75, 8.013, 17.406], [6.956, 2.795, 15.996]]}, "structure_after_r2SCAN": {"cell_angstrom": [10.5, 10.5, 32.0], "elements": "O O Si O O O O O O Si Si O Si Si Si O O O Si O O O Si O O O Si Si O O Si O O O Si O Si O O Si O O O O O Si O Si O Si Si O O Si Si Si O O O O O Si O O O O Si Si O O O O Hf Hf O Hf O O Hf O Hf O O Hf Hf O Hf O Hf O O O O O O Hf O O O O O Hf O Hf O O Hf Hf O O Hf O O O O O O O O O Hf O O O O Hf O O Hf Hf Hf O O Hf O Hf Hf O O O O O Hf O O O O O O O O O O O Tc Tc O P Tc O O O O O P P O P O O O O O O Tc O", "tags": "10000100011111010100010000011110100100011101110110011100100100010010101011121212111122212122221111112211112121212221212212112212111122222222112211111111111111111111111111111111", "positions_angstrom": [[5.347, 4.483, 10.421], [2.27, 1.735, 8.648], [4.449, 5.534, 6.45], [8.019, 7.15, 5.458], [8.524, 3.012, 6.682], [10.176, 5.16, 10.715], [5.318, 6.712, 5.71], [0.569, 9.319, 8.898], [6.514, 10.289, 7.948], [3.062, 0.816, 9.758], [2.193, 7.682, 12.084], [5.707, 8.48, 9.827], [1.357, 2.111, 12.038], [2.371, -0.014, 13.504], [6.81, 8.898, 8.766], [8.24, 2.437, 13.667], [5.598, 1.404, 6.085], [8.32, 9.056, 9.395], [6.651, 0.181, 6.35], [6.735, 7.722, 7.656], [9.37, 0.597, 8.101], [3.816, 0.568, 13.01], [8.494, 4.187, 7.795], [1.124, 5.967, 8.573], [9.398, 8.479, 7.149], [2.342, 7.92, 7.427], [1.857, 1.486, 7.06], [9.623, 3.636, 10.458], [4.537, 0.94, 10.448], [2.063, 6.298, 12.967], [7.289, 2.889, 12.404], [7.057, 4.287, 8.495], [4.18, 4.927, 12.655], [2.818, 5.676, 6.356], [5.484, 4.293, 8.84], [2.038, 3.445, 12.684], [4.62, 2.615, 6.583], [8.17, 0.663, 5.913], [8.886, 5.684, 7.379], [5.262, 8.153, 11.336], [1.917, 9.044, 12.907], [5.973, 6.75, 11.77], [1.88, 10.378, 6.828], [3.677, 7.862, 11.451], [0.089, 2.576, 11.18], [1.029, 5.915, 10.178], [4.791, 5.529, 8.046], [2.624, 4.904, 12.299], [5.651, 9.544, 12.096], [1.972, 9.331, 8.062], [1.638, 6.504, 7.107], [8.184, 3.205, 11.085], [1.182, 1.082, 13.286], [5.56, 5.179, 11.883], [9.27, 1.555, 6.778], [6.573, 7.714, 6.036], [1.153, 7.399, 10.851], [0.367, 1.914, 6.501], [4.869, 4.063, 5.851], [6.198, 1.697, 12.246], [4.868, 2.918, 8.184], [9.285, 6.987, 6.496], [3.149, 9.836, 9.054], [6.643, 4.332, 12.73], [9.59, 3.572, 8.823], [6.321, 9.27, 5.563], [5.065, 0.568, 11.958], [9.541, 9.507, 8.405], [2.116, 1.091, 11.029], [3.066, 2.214, 6.263], [2.316, 5.056, 10.697], [0.346, 6.641, 6.105], [5.016, 5.544, 22.14], [5.001, 5.452, 18.863], [9.786, 8.208, 22.48], [3.28, 0.217, 25.115], [7.147, 8.286, 21.671], [8.529, 9.309, 24.636], [5.019, 9.474, 22.485], [6.778, 6.904, 26.649], [8.632, 10.185, 16.67], [10.223, 4.954, 22.846], [5.436, 3.8, 17.897], [5.418, 9.263, 18.625], [10.279, 5.464, 25.126], [3.275, 4.09, 26.6], [8.533, 2.8, 26.222], [4.537, 0.616, 18.313], [5.031, 8.052, 26.22], [6.912, 5.408, 22.949], [1.531, 6.581, 24.834], [5.028, 1.335, 24.829], [5.03, 6.583, 24.831], [3.277, 9.341, 26.583], [3.02, 4.985, 18.1], [8.403, 4.226, 22.531], [0.525, 0.777, 20.252], [6.339, 6.317, 20.366], [1.779, 2.488, 22.077], [10.259, 0.331, 22.975], [10.278, 6.903, 26.649], [3.28, 5.464, 25.126], [1.796, 9.038, 21.171], [8.553, 9.73, 22.532], [1.678, 7.002, 16.122], [6.687, -0.054, 22.999], [6.779, 5.467, 25.123], [1.523, 0.521, 22.059], [10.283, 1.65, 26.642], [8.67, 0.094, 20.689], [8.53, 8.054, 26.221], [10.118, 9.04, 19.429], [8.534, 4.059, 24.643], [1.534, 1.334, 24.824], [1.525, 9.306, 24.636], [0.941, 3.189, 17.545], [6.782, 9.346, 26.592], [3.324, 5.07, 23.028], [5.035, 9.307, 24.637], [10.284, 4.093, 26.6], [10.672, 7.677, 20.914], [3.28, 1.647, 26.649], [4.395, 7.489, 18.784], [3.402, 0.073, 22.896], [5.025, 4.057, 24.643], [5.029, 2.8, 26.224], [8.795, 6.82, 20.392], [6.78, 4.093, 26.594], [1.59, 4.428, 22.278], [3.201, 7.656, 20.516], [5.903, 1.96, 17.604], [5.98, 6.862, 14.649], [8.528, 6.583, 24.832], [10.281, 0.215, 25.116], [6.779, 1.653, 26.645], [1.53, 8.05, 26.22], [6.779, 0.218, 25.117], [3.282, 6.901, 26.652], [10.279, 9.344, 26.591], [8.531, 1.334, 24.829], [8.109, 4.05, 20.469], [10.459, 9.06, 16.69], [1.532, 2.799, 26.222], [1.53, 4.055, 24.641], [6.777, 2.05, 19.517], [4.214, 9.201, 16.818], [6.326, 6.281, 17.346], [9.229, 1.558, 15.872], [1.044, 4.246, 20.149], [9.409, 0.617, 18.32], [2.017, 0.317, 17.702], [9.949, 6.448, 17.564], [4.107, 1.74, 16.219], [4.617, 9.434, 20.467], [3.354, 0.236, 16.704], [1.966, 3.723, 18.755], [8.208, 5.531, 15.404], [7.964, 1.664, 15.007], [7.121, 6.705, 15.855], [7.233, 2.531, 22.069], [1.626, 6.428, 21.363], [7.172, 8.345, 19.177], [2.954, 2.474, 19.282], [7.625, 0.184, 14.795], [7.406, 7.436, 20.398], [6.905, 3.071, 20.637], [3.828, 5.638, 20.5], [9.821, 0.037, 19.664], [2.516, 10.321, 15.116], [6.862, -0.034, 17.526], [1.645, 7.572, 18.834], [7.95, 8.234, 16.101], [5.588, 3.916, 20.72], [4.422, 7.515, 22.215], [0.68, 7.568, 17.335], [6.858, 2.388, 15.789]]}, "run_times": ["melt and quench of 2 cells with the learned potential PET-MAD, 64 runs (176 atoms): 3,109 to 8,227 s each on 4 vCPUs (AMD EPYC, Intel Xeon).", "r²SCAN relaxation, 126 runs (176 atoms): 161 to 2,006 s each on 16 vCPUs (AMD EPYC, Intel Xeon).", "HSE06 single point, 3 runs (176 atoms): 823 to 1,023 s each on 16 vCPUs (AMD EPYC)."]}